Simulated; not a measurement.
{"formula": "SrGa2(P2O7)2", "space_group": "P-1", "property": "relaxed structure and formation energy", "method": {"name": "r²SCAN", "program": "dft", "known_error": "On oxides and halides in our tests, it missed measured formation enthalpies by 0.07 eV per atom and volumes by 1% on average. Its competing phases and elements may have used one too. Put on one zero, their energies agreed within 0.13 meV per atom in nine of ten, but about one magnetic run in fifty ended in another state."}, "notes": ["A learned potential took the relaxation's first steps, and DFT finished it. No distortion of lower symmetry was looked for, except any that an order of spins or orbitals brings, so the crystal may be unstable against one.", "The hull is built from a list of measured and predicted phases of these elements, in the same method. Most of those were relaxed by a learned potential and then loosely by DFT, which in a few left the potential's cell as it was.", "A label such as Ga1 counts that element's sites, in the structure's order.", "Our list of phases has no other structure of this formula, so none was compared.", "The gap in r²SCAN is typically 20 to 30% too narrow, by our tests."], "structure": {"cell": {"a": 4.741, "b": 7.08, "c": 7.732, "alpha": 90.03, "beta": 87.32, "gamma": 73.15}, "sites": [["Sr", "1a", 0, 0, 0], ["Ga", "1b", 0, 0, 0.5], ["Ga", "1e", 0.5, 0.5, 0], ["P", "2i", 0.0362, 0.3766, 0.2434], ["P", "2i", 0.384, 0.2342, 0.6961], ["O", "2i", 0.0961, 0.1836, 0.3372], ["O", "2i", 0.117, 0.6453, 0.9235], ["O", "2i", 0.1777, 0.103, 0.7008], ["O", "2i", 0.1912, 0.4525, 0.6455], ["O", "2i", 0.317, 0.4319, 0.2072], ["O", "2i", 0.3748, 0.8154, 0.4429], ["O", "2i", 0.4896, 0.2433, 0.8809]], "relaxed_in": "r²SCAN", "before_relaxation": {"source": "a guess, made by putting other elements into another crystal's structure, and relaxing or resizing it with learned potentials", "space_group": "P-1", "cell": {"a": 4.745, "b": 7.055, "c": 7.765, "alpha": 89.78, "beta": 87.15, "gamma": 73.49}, "sites": [["Sr", "1a", 0, 0, 0], ["Ga", "1b", 0, 0, 0.5], ["Ga", "1e", 0.5, 0.5, 0], ["P", "2i", 0.034, 0.3797, 0.245], ["P", "2i", 0.3848, 0.2315, 0.6975], ["O", "2i", 0.097, 0.1879, 0.3414], ["O", "2i", 0.1196, 0.6451, 0.9201], ["O", "2i", 0.1806, 0.0979, 0.7009], ["O", "2i", 0.1926, 0.4493, 0.6452], ["O", "2i", 0.313, 0.4379, 0.2072], ["O", "2i", 0.372, 0.8158, 0.4397], ["O", "2i", 0.4847, 0.2412, 0.8829]]}}, "values": {"formation_energy_eV_per_atom": -2.506, "energy_above_hull_meV_per_atom": 0, "cohesive_energy_eV_per_atom": 5.4, "band_gap_eV": 5.51, "gap_is_direct": false, "least_direct_gap_eV": 5.59, "density_g_per_cm3": 3.85, "volume_Å3_per_atom": 11.81, "magnetic_order": "none", "dimensions_of_bonding": 3, "is_polar": false, "nearest_neighbours_Å": {"P–O": 1.5, "Ga–O": 1.91, "Sr–O": 2.47}, "neighbours": {"Sr": "8 O at 2.47 to 3.02 Å [2 more O at 3.37 Å]", "Ga1 and Ga2": "6 O at 1.91 to 2.05 Å [GaO₆ octahedron, angles 87 to 93°]", "P1 and P2": "4 O at 1.50 to 1.61 Å", "O1 and O7": "1 P at 1.51 to 1.54 Å, 1 Ga at 1.94 to 2.05 Å (P–O–Ga 123 to 154°) and 1 Sr at 2.73 to 3.02 Å", "O2 and O3": "1 P at 1.53 to 1.54 Å, 1 Ga at 1.93 to 2.03 Å (P–O–Ga 129 to 130°) and 1 Sr at 2.47 to 2.60 Å", "O4": "2 P at 1.59 and 1.61 Å (132° apart)", "O5 and O6": "1 P at 1.50 to 1.51 Å and 1 Ga at 1.91 Å (P–O–Ga 133 to 142°)"}, "shortest_distances_of_other_pairs_Å": {"Sr–P": 3.31, "Sr–Ga": 3.64}, "lowest_mixture_of_other_formulas": [{"formula": "GaPO4", "space_group": "P3_121", "share_of_atoms": 0.571, "formation_energy_eV_per_atom": -2.312, "structure_is_from": "the Materials Project"}, {"formula": "SrP2O6", "space_group": "P2_1/c", "share_of_atoms": 0.429, "formation_energy_eV_per_atom": -2.736, "structure_is_from": "the Materials Project"}], "energy_above_that_mixture_meV_per_atom": -12}, "notes_on_the_results": {"notes": ["Through its 8 O, Sr shares edges with 4 Ga and 2 P, and corners with 4 P. Through its 6 O, each Ga shares edges with 2 Sr, and corners with 6 P. Through its 4 O, P1 shares an edge with 1 Sr, and corners with 3 Ga and 1 P (P–O–P 132°). Through its 4 O, P2 shares corners with 2 Sr, 3 Ga and 1 P (P–O–P 132°).", "The formation energy is relative to fcc Sr (ferromagnetic in r²SCAN, unlike the real metal; the moments lower that metal by about 8 meV per Sr atom), α-Ga, black P (measured enthalpies usually start from red P or else from white P, which lies higher) and O₂ molecules.", "The relaxed crystal is itself among the listed phases, one built by analogy with a form of SrFe₂P₄O₁₄.", "No moments survive from a start with parallel spins.", "The band gap is indirect, from the zone-boundary point k = (0, 0.5, −0.5) to Γ. The least direct gap lies at Γ. Here k is in the reciprocal axes of the conventional cell."]}, "run_times": {"relaxation_and_ground_state": ["The learned potential PET-MAD, first guess at the structure, which DFT may not use (21 atoms): 17 s on 4 vCPUs (AMD EPYC).", "r²SCAN single point, 2 runs (21 atoms): 9 s (40 k-points, spin-polarised) and 12 s (162 k-points) on 16 vCPUs (AMD EPYC).", "r²SCAN relaxation (21 atoms, 40 k-points, 5 steps): 10 s on 16 vCPUs (AMD EPYC).", "r²SCAN single point with band energies, 3 runs (21 atoms, 40 k-points): from 7 s (bands at 29 k-points) to 16 s (bands at 154 k-points) on 16 vCPUs (AMD EPYC), summing to 32 s.", "Together these used 18 vCPU-minutes."]}}